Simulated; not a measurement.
{"formula": "BaZrO3", "space_group": "Pm-3m", "property": "relaxed structure and ground state", "method": {"name": "PBEsol", "program": "VASP 6.6.1", "in_general": "The crystal is relaxed with density functional theory in VASP, a plane-wave PAW code, using PBEsol, a GGA functional, with spin. DFT starts from a learned potential's guess (PET-MAD or PET-OMat) where that lies near the starting structure, and from the starting structure too where the guess goes far. A few collinear magnetic orders are tried wherever a moment survives, and the relaxation keeps the starting symmetry unless such an order lowers it. All this is at 0 K, for perfectly ordered crystals, without zero-point energy, spin–orbit coupling, a Hubbard U or long-range dispersion forces. VASP gives the energies, forces and stresses, and our own optimiser moves the atoms and the cell, with the stress corrected for the finite cutoff."}, "structure": {"cell": {"a": 4.182}, "sites": [["Ba", "1a", 0, 0, 0], ["Zr", "1b", 0.5, 0.5, 0.5], ["O", "3c", 0, 0.5, 0.5]], "relaxed_in": "PBEsol", "starting_structure": "a measured one from the Crystallography Open Database", "before_relaxation": {"space_group": "Pm-3m", "cell": {"a": 4.191}, "sites": [["Ba", "1a", 0, 0, 0], ["Zr", "1b", 0.5, 0.5, 0.5], ["O", "3c", 0, 0.5, 0.5]]}}, "values": {"volume_Å3_per_atom": 14.63, "density_g_per_cm3": 6.28, "formation_energy_eV_per_atom": -3.387, "band_gap_eV": 3.17, "least_direct_gap_eV": 3.35, "magnetic_order": "none"}, "measured": ["Measured at an unlisted temperature: a = 4.191 Å (Levin et al., Journal of Solid State Chemistry 175, 170, 2003; COD 1532743). The relaxed volume is 0.6% smaller."], "notes_on_the_results": {"notes": ["Relaxed BaZrO₃: space group Pm-3m, 5 atoms in the primitive cell, 14.63 Å³ per atom, 6.28 g/cm³", "Neighbours: Ba has 12 O at 2.96 Å [BaO₁₂ cuboctahedron]. Zr has 6 O at 2.09 Å [ZrO₆ octahedron]. O has 2 Zr at 2.09 Å (180° apart) and 4 Ba at 2.96 Å. The shortest Ba–Zr distance is 3.62 Å.", "Formation energy: −3.387 eV per atom, from bcc Ba (space group Im-3m), hcp Zr (space group P6_3/mmc) and O₂ molecules.", "Magnetism: no moments survive from a start with parallel spins.", "Band gap (PBEsol): 3.17 eV, indirect, from R to Γ. The least direct gap is 3.35 eV, at Γ."]}, "run_times": {"this_calculation": ["VASP, PBEsol single point, 2 runs (5 atoms): 21 s (54 k-points, spin-polarised, light settings) and 21 s (256 k-points) on 16 vCPUs (AMD EPYC).", "The learned potential PET-OMat, finite-difference Hessian to precondition DFT's relaxation (5 atoms): 10 s on 4 vCPUs (AMD EPYC).", "VASP, PBEsol relaxation (5 atoms, 54 k-points, 3 steps): 21 s on 16 vCPUs (AMD EPYC).", "VASP, PBEsol single point with band energies (5 atoms, 128 k-points, bands at 52 k-points): 21 s on 16 vCPUs (AMD EPYC).", "Together these used 23 vCPU-minutes."]}}